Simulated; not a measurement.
{"material": "amorphous Tb₀.₈Si₀.₂O₀.₉₇N₀.₄₂ on monolayer MoS₂", "family": "amorphous insulators on monolayer channels", "design": {"channel": "MoS2", "host": "Tb", "guest": "Si", "share": 0.2, "nitrogen": 0.3}, "what": "one periodic stack of amorphous Tb₀.₈Si₀.₂O₀.₉₇N₀.₄₂ and monolayer MoS₂, with two interfaces", "formula": "Mo12Tb40H8N22O51S24Si10", "method": "A stack is periodic, with one perfect trigonal prismatic sheet of 12 formula units between the two faces of a film of the insulator. The film was melted and quenched alone by the learned potential PET-MAD, with every mass set to 25 u, and four hydrogens on each face, which extra anions balance (two H₂O in an oxide). Restraints kept it within 21 Å, the anions apart, and each hydrogen on an anion near its face. That potential, with D3's dispersion, laid the sheet on the film and set the stack's height. Then r²SCAN+rVV10 relaxed its atoms for up to about eight steps at Γ, and r²SCAN at one other k-point lined up the sheet and the film's middle by the potentials at their atoms. The insulator's edges are medians over 6 cells of the glass alone, which PET-MAD quenched and r²SCAN relaxed. They are from PBE0 with 1/ε∞ of exact exchange, in one snapshot of PET-MAD's zero-point and 300 K vibrations. The sheet is cut from the 2H crystal, as r²SCAN+rVV10 relaxes that. Its edges are the free sheet's in HSE06, each moved as spin–orbit coupling moves r²SCAN's. The code is our DFT code, but for the crystal, the spin–orbit shifts and the glass's ε∞, which are VASP's.", "check_against_measurements": {"summary": "This method failed its check, against 20 barriers for holes by photoemission on MoS₂ and WS₂ of one or more layers. A change of insulator was 1.31 eV off (root mean square), where 0.5 was allowed and predicting no change gives 1.28. The values were 1.0 eV off, and the worst, one each of TiO₂ and ZnO, 2.5 eV. Three changes of channel on silica were 0.95 eV off, against 0.57. Six conduction edges by internal photoemission were from 0.4 eV too low to 1.4 eV too high. These figures are from before hydrogen was tethered to the anions in the melt. The channel's gap, which the barrier for electrons subtracts, is unchecked, as are the density, the permittivity and the bonds.", "properties": {}}, "known_limit": "Where our DFT code holds a lanthanide's 4f shell in the core, it uses pslibrary's PAW files with an added f projector. That projector was set by agreement with VASP, so a repeat in VASP isn't wholly independent.", "caveats": ["The barriers rest on the dipoles of the film's faces, which the potential and the assumed amount of hydrogen set, and the standard errors leave that out. The potential feels no long-range field, and nothing keeps a film unpolarised. So a stack's barriers are for the film's middle, between faces whose own can differ by 2 eV. An insulator that is grown on a sheet may meet it quite differently, and its screening of the sheet's gap isn't included.", "A stack has a gap if r²SCAN gives it over 0.3 eV at its one k-point. The others are averaged in, and the mean is unsound if they are the majority.", "The learned potential treated Tb as Y. DFT has Tb with its 4f shell in the core, so the edges leave out any 4f levels.", "By our own rule, a cell is partly crystallised if its cations' strongest Bragg peak is over half a perfect crystal's. Glassy ones have 0.15 to 0.4 of it, and some lie between.", "The hybrid's gaps of these glasses can miss those of real films by about 2 eV either way. Silica's is 9.9 eV against a measured 8.9 (Afanas'ev and Stesmans, 2000).", "The quick quench leaves defects in some films, such as molecules of water, or silicon with under four anions."], "this_stack": {"electron_barrier_ev": null, "hole_barrier_ev": null, "r2scan_gap_at_one_k_point_ev": 0.079}, "mean_of_all_stacks": {"electron_barrier_ev": null, "hole_barrier_ev": null, "percent_with_a_gap": 25.0}, "partly_crystallised": false, "strongest_bragg_peak_of_the_cations": 0.234, "closest_pair_across_without_hydrogen": {"atoms": "S–O", "angstrom": 2.98}, "hydrogens_on_no_anion": 0, "oxygens_with_two_or_more_hydrogens": 0, "silicons_with_under_four_anions": 0, "quench_ps": 14.1, "structure_from_learned_potential": {"lattice_angstrom": [[11.0, 0.0, 0.0], [-5.5, 9.526, 0.0], [0.0, 0.0, 26.397]], "sites_fractional": [["Mo", 0.1943, 0.6738, 0.0527], ["S", 0.8589, 0.3387, 0.9933], ["S", 0.8612, 0.3367, 0.1114], ["Mo", 0.3606, 0.0055, 0.053], ["S", 0.0268, 0.6719, 0.9947], ["S", 0.029, 0.674, 0.1122], ["Mo", 0.1942, 0.1716, 0.0517], ["S", 0.86, 0.8377, 0.9942], ["S", 0.8611, 0.8411, 0.1124], ["Mo", 0.3608, 0.5056, 0.0521], ["S", 0.0273, 0.1715, 0.9926], ["S", 0.0289, 0.173, 0.1094], ["Mo", 0.5272, 0.8397, 0.0526], ["S", 0.1946, 0.5079, 0.9933], ["S", 0.1946, 0.5054, 0.1102], ["Mo", 0.5268, 0.3372, 0.0545], ["S", 0.1934, 0.0039, 0.9935], ["S", 0.1935, 0.0062, 0.1115], ["Mo", 0.6945, 0.674, 0.0539], ["S", 0.3631, 0.339, 0.9938], ["S", 0.3582, 0.3387, 0.1117], ["Mo", 0.8604, 0.0055, 0.0522], ["S", 0.5278, 0.6726, 0.9939], ["S", 0.5254, 0.6726, 0.1117], ["Mo", 0.6933, 0.1718, 0.0531], ["S", 0.3612, 0.8405, 0.9936], ["S", 0.361, 0.8394, 0.1115], ["Mo", 0.8635, 0.5056, 0.0541], ["S", 0.5271, 0.1733, 0.9945], ["S", 0.5265, 0.1701, 0.1132], ["Mo", 0.0267, 0.8385, 0.0531], ["S", 0.6968, 0.5055, 0.9977], ["S", 0.6948, 0.5065, 0.1129], ["Mo", 0.0269, 0.3386, 0.0513], ["S", 0.6937, 0.0069, 0.994], ["S", 0.6944, 0.0054, 0.1117], ["Tb", 0.7074, 0.3702, 0.3774], ["O", 0.584, 0.4976, 0.8943], ["N", 0.9572, 0.1731, 0.222], ["Tb", 0.0626, 0.0979, 0.466], ["Tb", 0.8758, 0.5931, 0.4938], ["Tb", 0.6972, 0.3959, 0.7318], ["N", 0.03, 0.4877, 0.2162], ["O", 0.4374, 0.911, 0.3428], ["Si", 0.5142, 0.735, 0.6144], ["Tb", 0.5042, 0.0475, 0.2804], ["Tb", 0.7557, 0.6434, 0.8227], ["O", 0.9457, 0.1103, 0.721], ["O", 0.8295, 0.2824, 0.7394], ["Tb", 0.2822, 0.7967, 0.5777], ["Tb", 0.9395, 0.2095, 0.5515], ["Tb", 0.6938, 0.6858, 0.683], ["O", 0.4514, 0.4922, 0.2963], ["N", 0.6166, 0.8025, 0.425], ["N", 0.5726, 0.8102, 0.6726], ["O", 0.0567, 0.5544, 0.3115], ["O", 0.2226, 0.3769, 0.8878], ["O", 0.5203, 0.8417, 0.568], ["O", 0.6704, 0.4485, 0.5285], ["Tb", 0.8698, 0.331, 0.6474], ["O", 0.2788, 0.048, 0.2639], ["N", 0.1778, 0.2749, 0.7929], ["Tb", 0.9268, 0.7975, 0.3613], ["O", 0.2872, 0.4869, 0.7069], ["N", 0.2509, 0.844, 0.6526], ["Tb", 0.8153, 0.8744, 0.5744], ["N", 0.9391, 0.135, 0.8571], ["Tb", 0.7239, 0.0102, 0.3695], ["N", 0.8293, 0.4015, 0.4524], ["O", 0.0926, 0.5114, 0.4127], ["Tb", 0.3317, 0.7201, 0.7036], ["O", 0.7886, 0.9737, 0.5004], ["Tb", 0.3814, 0.3748, 0.7449], ["O", 0.067, 0.3227, 0.624], ["Tb", 0.5763, 0.6368, 0.364], ["N", 0.2983, 0.8237, 0.4429], ["N", 0.4431, 0.0448, 0.5435], ["Tb", 0.7976, 0.2447, 0.8261], ["O", 0.9418, 0.0923, 0.3293], ["N", 0.8133, 0.0538, 0.6159], ["O", 0.2512, 0.2129, 0.6713], ["O", 0.6002, 0.067, 0.4344], ["O", 0.7401, 0.4162, 0.8176], ["O", 0.4705, 0.2372, 0.7649], ["O", 0.3787, 0.6123, 0.5005], ["Si", 0.0993, 0.2882, 0.8474], ["Si", 0.8012, 0.9714, 0.8429], ["Tb", 0.4971, 0.8596, 0.4809], ["O", 0.7182, 0.017, 0.7991], ["O", 0.8297, 0.504, 0.6539], ["N", 0.654, 0.85, 0.8753], ["Tb", 0.9638, 0.2871, 0.2977], ["Tb", 0.0741, 0.3686, 0.7411], ["Si", 0.39, 0.3014, 0.4311], ["Tb", 0.0259, 0.0804, 0.6498], ["O", 0.2859, 0.6074, 0.2618], ["O", 0.2837, 0.2024, 0.3871], ["O", 0.1595, 0.8696, 0.3411], ["Tb", 0.4053, 0.0428, 0.3999], ["Tb", 0.2896, 0.1284, 0.5482], ["O", 0.2047, 0.9978, 0.4683], ["O", 0.8153, 0.6434, 0.7424], ["N", 0.6098, 0.1938, 0.667], ["Si", 0.1519, 0.8938, 0.2797], ["Tb", 0.115, 0.6266, 0.8199], ["N", 0.7743, 0.2708, 0.5694], ["O", 0.861, 0.8801, 0.8134], ["O", 0.9042, 0.8362, 0.6474], ["N", 0.9765, 0.701, 0.8646], ["N", 0.1029, 0.5985, 0.7379], ["O", 0.3389, 0.6376, 0.6174], ["O", 0.0188, 0.7419, 0.4308], ["O", 0.8977, 0.92, 0.4218], ["O", 0.1822, 0.778, 0.25], ["O", 0.9934, 0.8665, 0.2742], ["O", 0.7124, 0.0731, 0.2872], ["Tb", 0.3691, 0.0494, 0.7077], ["Tb", 0.4257, 0.5696, 0.8663], ["Tb", 0.0479, 0.0464, 0.7755], ["O", 0.5554, 0.4541, 0.6825], ["N", 0.0215, 0.2818, 0.4634], ["Tb", 0.221, 0.709, 0.3691], ["O", 0.1876, 0.3487, 0.3014], ["Si", 0.1599, 0.8306, 0.4673], ["Tb", 0.684, 0.0261, 0.7157], ["O", 0.761, 0.724, 0.4951], ["Tb", 0.6078, 0.0589, 0.602], ["Si", 0.7596, 0.848, 0.4596], ["N", 0.0577, 0.0735, 0.5533], ["N", 0.4568, 0.9299, 0.7481], ["Tb", 0.6194, 0.3798, 0.6124], ["Si", 0.9492, 0.3625, 0.4286], ["O", 0.0356, 0.3973, 0.8278], ["Tb", 0.2512, 0.4716, 0.4452], ["N", 0.522, 0.2157, 0.3288], ["Tb", 0.2966, 0.4104, 0.6308], ["O", 0.3371, 0.5858, 0.3586], ["O", 0.295, 0.2804, 0.4813], ["Si", 0.3131, 0.5093, 0.3027], ["Tb", 0.8539, 0.9639, 0.2653], ["Si", 0.138, 0.6126, 0.2584], ["O", 0.139, 0.9407, 0.7368], ["O", 0.7346, 0.8211, 0.3267], ["O", 0.58, 0.1397, 0.8568], ["Tb", 0.6445, 0.2362, 0.4989], ["O", 0.7496, 0.5847, 0.3699], ["O", 0.8629, 0.2801, 0.3737], ["Tb", 0.526, 0.3036, 0.8443], ["N", 0.6049, 0.654, 0.5963], ["O", 0.3288, 0.7003, 0.8425], ["N", 0.5231, 0.5226, 0.8022], ["O", 0.4136, 0.3475, 0.5761], ["O", 0.1001, 0.7503, 0.5229], ["Tb", 0.3441, 0.2476, 0.307], ["Tb", 0.0276, 0.7364, 0.6947], ["Tb", 0.5289, 0.5375, 0.5224], ["Tb", 0.4965, 0.9208, 0.8301], ["O", 0.515, 0.2664, 0.4372], ["O", 0.4582, 0.4681, 0.4227], ["H", 0.8992, 0.1837, 0.194], ["H", 0.0547, 0.214, 0.2066], ["H", 0.0736, 0.4678, 0.1861], ["H", 0.9467, 0.4957, 0.2029], ["H", 0.0211, 0.8048, 0.8738], ["H", 0.6594, 0.8561, 0.9137], ["H", 0.6115, 0.4994, 0.9292], ["H", 0.9582, 0.6541, 0.8995]]}, "structure_after_r2scan": {"lattice_angstrom": [[11.0, 0.0, 0.0], [-5.5, 9.526, 0.0], [0.0, 0.0, 26.397]], "sites_fractional": [["Mo", 0.2508, 0.6774, 0.0514], ["S", 0.9167, 0.3431, 0.991], ["S", 0.9163, 0.3413, 0.1084], ["Mo", 0.4165, 0.01, 0.0509], ["S", 0.0849, 0.6769, 0.9919], ["S", 0.0838, 0.6781, 0.1099], ["Mo", 0.2496, 0.176, 0.0506], ["S", 0.9158, 0.8432, 0.9917], ["S", 0.9172, 0.8444, 0.1102], ["Mo", 0.4162, 0.5092, 0.0515], ["S", 0.0833, 0.1758, 0.991], ["S", 0.0845, 0.177, 0.1091], ["Mo", 0.583, 0.8437, 0.0512], ["S", 0.2519, 0.5123, 0.992], ["S", 0.249, 0.5088, 0.11], ["Mo", 0.5832, 0.3429, 0.0517], ["S", 0.2499, 0.0094, 0.9914], ["S", 0.2494, 0.0096, 0.1098], ["Mo", 0.7504, 0.6772, 0.0514], ["S", 0.4162, 0.3422, 0.9922], ["S", 0.4155, 0.3419, 0.1104], ["Mo", 0.9169, 0.0104, 0.0508], ["S", 0.5822, 0.6765, 0.9928], ["S", 0.5832, 0.6768, 0.1104], ["Mo", 0.7491, 0.176, 0.0505], ["S", 0.4168, 0.8436, 0.9918], ["S", 0.417, 0.8442, 0.1105], ["Mo", 0.9183, 0.5104, 0.051], ["S", 0.5826, 0.1772, 0.992], ["S", 0.5832, 0.1758, 0.1103], ["Mo", 0.083, 0.8434, 0.0507], ["S", 0.7514, 0.5098, 0.9932], ["S", 0.7514, 0.5103, 0.1104], ["Mo", 0.0842, 0.3429, 0.0498], ["S", 0.7503, 0.0104, 0.9919], ["S", 0.7496, 0.0098, 0.1099], ["Tb", 0.6898, 0.3652, 0.3774], ["O", 0.5884, 0.5107, 0.8967], ["N", 0.94, 0.168, 0.2185], ["Tb", 0.0408, 0.0912, 0.4656], ["Tb", 0.8598, 0.5912, 0.4933], ["Tb", 0.6826, 0.3954, 0.7332], ["N", 0.023, 0.4849, 0.2147], ["O", 0.436, 0.9112, 0.3429], ["Si", 0.4986, 0.7341, 0.6146], ["Tb", 0.4895, 0.0438, 0.2792], ["Tb", 0.7425, 0.6459, 0.8236], ["O", 0.9317, 0.1148, 0.7218], ["O", 0.8132, 0.2826, 0.7427], ["Tb", 0.2673, 0.7956, 0.5781], ["Tb", 0.927, 0.2099, 0.5519], ["Tb", 0.6776, 0.6857, 0.6831], ["O", 0.4333, 0.4906, 0.2948], ["N", 0.5968, 0.7988, 0.4251], ["N", 0.5595, 0.8163, 0.6722], ["O", 0.0275, 0.556, 0.3098], ["O", 0.2091, 0.374, 0.8915], ["O", 0.5062, 0.8398, 0.5683], ["O", 0.6539, 0.444, 0.5287], ["Tb", 0.8568, 0.3293, 0.6494], ["O", 0.2641, 0.0471, 0.2602], ["N", 0.1618, 0.2764, 0.7955], ["Tb", 0.9118, 0.7924, 0.3602], ["O", 0.2716, 0.4872, 0.7082], ["N", 0.236, 0.8431, 0.6541], ["Tb", 0.8039, 0.8719, 0.5733], ["N", 0.9246, 0.1343, 0.8602], ["Tb", 0.6973, 0.0055, 0.3694], ["N", 0.8139, 0.3987, 0.4523], ["O", 0.0734, 0.504, 0.4093], ["Tb", 0.3159, 0.721, 0.7047], ["O", 0.7787, 0.9734, 0.4986], ["Tb", 0.3663, 0.3756, 0.7473], ["O", 0.0534, 0.3206, 0.6235], ["Tb", 0.5596, 0.6333, 0.364], ["N", 0.2813, 0.819, 0.4412], ["N", 0.4269, 0.0391, 0.5437], ["Tb", 0.7841, 0.2468, 0.8279], ["O", 0.9281, 0.0904, 0.3285], ["N", 0.7994, 0.0496, 0.6152], ["O", 0.2384, 0.2142, 0.6745], ["O", 0.582, 0.0655, 0.4339], ["O", 0.7269, 0.4196, 0.8196], ["O", 0.4582, 0.2396, 0.7676], ["O", 0.3567, 0.6093, 0.5027], ["Si", 0.0852, 0.2883, 0.8505], ["Si", 0.7841, 0.9724, 0.8457], ["Tb", 0.4785, 0.8574, 0.4818], ["O", 0.7016, 0.0191, 0.8021], ["O", 0.816, 0.5035, 0.6555], ["N", 0.6361, 0.8506, 0.878], ["Tb", 0.9416, 0.2807, 0.2972], ["Tb", 0.0594, 0.3686, 0.743], ["Si", 0.3742, 0.3008, 0.4309], ["Tb", 0.0138, 0.0751, 0.6514], ["O", 0.2677, 0.6112, 0.2658], ["O", 0.2706, 0.2062, 0.3855], ["O", 0.1544, 0.8757, 0.3395], ["Tb", 0.3856, 0.0399, 0.3988], ["Tb", 0.273, 0.1256, 0.5462], ["O", 0.1885, 0.9942, 0.4661], ["O", 0.7976, 0.6426, 0.7434], ["N", 0.5968, 0.1909, 0.6699], ["Si", 0.139, 0.8948, 0.2781], ["Tb", 0.1002, 0.6262, 0.8234], ["N", 0.7588, 0.2702, 0.5716], ["O", 0.8407, 0.8806, 0.8147], ["O", 0.8873, 0.8323, 0.6475], ["N", 0.9629, 0.7054, 0.8678], ["N", 0.0883, 0.6001, 0.7411], ["O", 0.3239, 0.6384, 0.619], ["O", 0.004, 0.7378, 0.4292], ["O", 0.8788, 0.9113, 0.4205], ["O", 0.1639, 0.7762, 0.2479], ["O", 0.9797, 0.8658, 0.2737], ["O", 0.7019, 0.0781, 0.2852], ["Tb", 0.3518, 0.0508, 0.7082], ["Tb", 0.4141, 0.5735, 0.8704], ["Tb", 0.0295, 0.047, 0.7772], ["O", 0.5395, 0.4523, 0.6835], ["N", 0.0042, 0.2797, 0.4641], ["Tb", 0.2058, 0.7046, 0.3676], ["O", 0.1677, 0.3467, 0.2992], ["Si", 0.1442, 0.8267, 0.4658], ["Tb", 0.6648, 0.0298, 0.718], ["O", 0.7411, 0.7192, 0.4945], ["Tb", 0.5923, 0.0566, 0.6035], ["Si", 0.7412, 0.8435, 0.4586], ["N", 0.0412, 0.0667, 0.5534], ["N", 0.4391, 0.9305, 0.7506], ["Tb", 0.605, 0.3771, 0.6132], ["Si", 0.9318, 0.3577, 0.4281], ["O", 0.0226, 0.3985, 0.8319], ["Tb", 0.2342, 0.469, 0.4452], ["N", 0.5038, 0.2106, 0.3275], ["Tb", 0.2842, 0.4101, 0.6317], ["O", 0.3185, 0.5768, 0.3599], ["O", 0.2762, 0.275, 0.4806], ["Si", 0.2946, 0.5055, 0.3032], ["Tb", 0.8383, 0.9608, 0.2654], ["Si", 0.118, 0.6116, 0.2586], ["O", 0.1174, 0.9435, 0.7346], ["O", 0.7174, 0.8197, 0.3265], ["O", 0.5656, 0.1428, 0.8605], ["Tb", 0.6284, 0.2333, 0.4994], ["O", 0.7318, 0.5808, 0.3696], ["O", 0.8424, 0.271, 0.3742], ["Tb", 0.5133, 0.3076, 0.8468], ["N", 0.5863, 0.6496, 0.5976], ["O", 0.3137, 0.6998, 0.8468], ["N", 0.5057, 0.5221, 0.8067], ["O", 0.3977, 0.3432, 0.5761], ["O", 0.0859, 0.7491, 0.5219], ["Tb", 0.3264, 0.2451, 0.305], ["Tb", 0.0105, 0.7337, 0.6953], ["Tb", 0.5109, 0.5337, 0.5225], ["Tb", 0.4798, 0.923, 0.8326], ["O", 0.4979, 0.2635, 0.4368], ["O", 0.4454, 0.4689, 0.4255], ["H", 0.8783, 0.1817, 0.1932], ["H", 0.0375, 0.2175, 0.203], ["H", 0.0759, 0.4665, 0.1872], ["H", 0.9376, 0.4821, 0.199], ["H", 0.004, 0.807, 0.8794], ["H", 0.6409, 0.8568, 0.9164], ["H", 0.6339, 0.5197, 0.9289], ["H", 0.9399, 0.6515, 0.9013]]}, "definitions": "The barrier for holes is the channel's valence edge less the insulator's, and that for electrons is the insulator's conduction edge less the channel's. By our own rule, the glass's valence edge passes over one filled level for every 20 anions, which in oxides usually puts it 0.2 to 0.7 eV under the highest, and with nitrogen can put it further. Its conduction edge passes over up to as many empty levels that are spread over fewer than ten atoms.", "notes_on_the_results": {"why_null": "Most of this design's stacks have no gap, so charge can cross their interfaces and pin the line-up. The mean barriers are left null, as are those of each stack with no gap."}, "run_times": ["r²SCAN and HSE06 on the channel in our DFT code, 2 runs (3 to 12 atoms): 8 to 30 s each on 16 vCPUs (AMD EPYC, Intel Xeon).", "melt, quench and vibrations of the glass with PET-MAD, 6 runs (103 atoms): 1,959 to 2,384 s each on 4 vCPUs (AMD EPYC).", "r²SCAN relaxation of the glass in our DFT code, 6 runs (103 atoms): 159 to 910 s each on 16 vCPUs (AMD EPYC, Intel Xeon).", "levels of the glass in our DFT code, once with HSE06 and twice with dielectric-dependent PBE0, 6 runs (103 atoms): 219 to 368 s each on 16 vCPUs (AMD EPYC).", "melt and quench of the film with PET-MAD, 16 runs (131 atoms): 889 to 2,569 s each on 4 vCPUs (AMD EPYC, Intel Xeon).", "relaxation of the sheet on the film with PET-MAD and D3, 16 runs (167 atoms): 389 to 765 s each on 4 vCPUs (AMD EPYC).", "r²SCAN+rVV10 relaxation of the stack in our DFT code, 16 runs (167 atoms): 89 to 169 s each on 16 vCPUs (AMD EPYC, Intel Xeon)."]}